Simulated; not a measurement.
{"formula": "Pd5GaP", "space_group": "P4/mmm", "property": "phonon spectrum", "method": {"name": "harmonic phonons by finite displacements in r²SCAN", "program": "Our DFT code for the forces and phonopy 4.13 for the interpolation, with our own scripts for the force constants and sums", "known_error": "In our tests of r²SCAN, 11 of 136 crystals with a measured structure had an imaginary mode, and in 7 crystals whose lowest mode was at 20i to 73i cm⁻¹, VASP's lay within 9 cm⁻¹ of it."}, "notes": ["The force constants are from frozen waves at 7 distinct wavevectors, on a superlattice that is at least 11 Å across. The softest waves were calculated again with more k-points.", "The electrons are smeared by 0.15 eV, which weakens any anomaly that comes from the Fermi surface.", "The zone's boundary is listed only where a wave doubles the cell.", "In a metal an imaginary mode can depend on the functional: in our test on a compound without moments, one of about 70i cm⁻¹ in r²SCAN was a real 75 in PBEsol.", "The k-points can move a metal's low modes far: in our tests a denser mesh raised one by half in one metal, and made a large imaginary one real in another.", "The dispersion's lines are in the reciprocal axes of the conventional cell, and run from Γ up to the wave that doubles the primitive cell. A point with * is interpolated, which is least sure for the lowest branches, and can make a real mode imaginary.", "A negative frequency is an imaginary one."], "caution": "Some of these results are doubtful; see the notes after them.", "structure": {"cell": {"a": 3.899, "c": 6.795}, "sites": [["Pd", "1a", 0, 0, 0], ["Pd", "4i", 0, 0.5, 0.291], ["Ga", "1c", 0.5, 0.5, 0], ["P", "1b", 0, 0, 0.5]], "relaxed_in": "r²SCAN", "starting_structure": "a calculated one from the Materials Project"}, "values": {"has_imaginary_modes": true, "most_imaginary_frequency_cm-1": -20, "most_imaginary_at": "A", "highest_frequency_cm-1": 343, "optical_frequencies_at_gamma_cm-1": [77, 77, 106, 106, 109, 126, 129, 129, 156, 172, 194, 194, 200, 210, 210, 296, 296, 336], "frequencies_at_zone_boundary_cm-1": {"A": [-20, 14, 44, 44, 103, 106, 109, 109, 120, 150, 150, 166, 174, 174, 179, 190, 195, 249, 314, 335, 335], "M": [14, 18, 81, 81, 105, 106, 110, 110, 113, 113, 119, 145, 188, 188, 192, 194, 199, 239, 318, 334, 334], "Z": [47, 47, 62, 62, 104, 108, 109, 109, 123, 130, 130, 148, 154, 190, 190, 211, 219, 219, 296, 296, 343], "R": [51, 95, 101, 103, 110, 123, 135, 137, 141, 144, 147, 147, 158, 166, 166, 183, 192, 213, 289, 312, 338], "X": [70, 80, 91, 102, 109, 115, 132, 135, 139, 140, 144, 147, 164, 169, 178, 180, 191, 204, 289, 309, 337]}, "dispersion_cm-1": {"(ζ, 0, 0)": {"ζ = 0": [0, 0, 0, 77, 77, 106, 106, 109, 126, 129, 129, 156, 172, 194, 194, 200, 210, 210, 296, 296, 336], "ζ = 1/8*": [27, 32, 51, 83, 85, 108, 109, 109, 124, 125, 128, 158, 169, 192, 196, 201, 207, 210, 296, 301, 331], "ζ = 1/4*": [50, 61, 87, 97, 102, 108, 110, 114, 122, 127, 127, 163, 167, 183, 185, 198, 206, 208, 294, 316, 320], "ζ = 3/8*": [65, 82, 85, 104, 110, 113, 122, 128, 128, 134, 135, 164, 168, 172, 173, 186, 200, 205, 291, 312, 331], "ζ = 1/2": [70, 80, 91, 102, 109, 115, 132, 135, 139, 140, 144, 147, 164, 169, 178, 180, 191, 204, 289, 309, 337]}, "(ζ, ζ, 0)": {"ζ = 0": [0, 0, 0, 77, 77, 106, 106, 109, 126, 129, 129, 156, 172, 194, 194, 200, 210, 210, 296, 296, 336], "ζ = 1/8*": [28, 39, 75, 77, 102, 106, 109, 116, 121, 122, 127, 157, 168, 193, 193, 197, 204, 215, 297, 305, 327], "ζ = 1/4*": [49, 67, 73, 95, 100, 110, 114, 115, 126, 141, 153, 153, 162, 173, 182, 186, 214, 217, 307, 314, 323], "ζ = 3/8*": [48, 50, 79, 89, 99, 111, 111, 112, 117, 121, 132, 149, 182, 186, 186, 186, 205, 231, 315, 325, 333], "ζ = 1/2": [14, 18, 81, 81, 105, 106, 110, 110, 113, 113, 119, 145, 188, 188, 192, 194, 199, 239, 318, 334, 334]}, "(0, 0, ζ)": {"ζ = 0": [0, 0, 0, 77, 77, 106, 106, 109, 126, 129, 129, 156, 172, 194, 194, 200, 210, 210, 296, 296, 336], "ζ = 1/8*": [15, 15, 31, 76, 76, 106, 106, 109, 128, 129, 129, 156, 168, 193, 193, 203, 212, 212, 296, 296, 337], "ζ = 1/4*": [30, 30, 61, 72, 72, 107, 107, 108, 129, 129, 134, 155, 156, 191, 191, 207, 215, 215, 296, 296, 339], "ζ = 3/8*": [42, 42, 66, 66, 88, 108, 108, 108, 129, 129, 134, 147, 155, 190, 190, 210, 218, 218, 296, 296, 342], "ζ = 1/2": [47, 47, 62, 62, 104, 108, 109, 109, 123, 130, 130, 148, 154, 190, 190, 211, 219, 219, 296, 296, 343]}}, "density_of_states": {"bin_width_cm-1": 20, "percent_of_modes": [0, 1, 5, 7, 6, 15, 14, 10, 10, 10, 7, 1, 0, 0, 3, 6, 6, 0], "percent_imaginary": "<0.1"}, "mean_frequency_cm-1": null, "zero_point_energy_meV_per_atom": null, "vibrational_entropy_J_per_K_mol_atoms": null, "isochoric_heat_capacity_J_per_K_mol_atoms": null}, "ground_state": {"method": "r²SCAN", "program": "our DFT code", "energy_above_hull_meV_per_atom": 0, "magnetic_order": "none"}, "notes_on_the_results": {"notes": ["There are imaginary modes at 1 of the 7 wavevectors that were calculated. The lowest calculated mode is 20i cm⁻¹ at A. It has 100% of its kinetic energy on Pd, and moves the atoms mostly perpendicular to c. Pd moves furthest. So the crystal, as calculated, would probably distort at 0 K, unless zero-point motion prevents it. Heat can make such a structure stable, which harmonic phonons can't show.", "The sums over the modes don't count as values, since they need every mode to be real. With every imaginary mode taken as a real one of the same size, the sums over the zone give a mean frequency of 161 cm⁻¹, a zero-point energy of 29.9 meV per atom, and at 298 K an entropy of 35.1 and a heat capacity of 23.5 J/(K·mol of atoms). The lowest gap in the spectrum runs from 249 to 289 cm⁻¹."]}, "run_times": {"this_property": ["Our DFT code, r²SCAN single point, 2 runs (7 atoms): 21 s (1,024 k-points) and 27 s (2,352 k-points) on 4 vCPUs (AMD EPYC).", "Our DFT code, r²SCAN single point, 35 runs: from 17 s (7 atoms, 1,024 k-points) to 2.2 min (28 atoms, 256 k-points) on 16 vCPUs, summing to 35 min.", "phonopy, phonon spectrum and thermal properties from given force constants (7 atoms): 2 s on 4 vCPUs (AMD EPYC).", "phonopy, phonon density of states from given force constants (7 atoms): 2 s on 4 vCPUs (AMD EPYC).", "phonopy, phonon dispersion from given force constants (7 atoms): 2 s on 4 vCPUs (AMD EPYC).", "Together these used 9.4 vCPU-hours."]}}